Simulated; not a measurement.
{"formula": "Ca2LaMgN", "space_group": "P4/mmm", "property": "plasma frequency and Fermi velocity", "method": {"name": "r²SCAN+rVV10", "program": "The DFT code and BoltzTraP2 26.3.1", "known_error": "In our tests on 28 metals, its plasma frequencies missed the measured ones by 13% in the median and were mostly too high, most of all in the magnets Fe and FeSn, at 1.7 and 2.6 times the measured."}, "notes": ["BoltzTraP2 interpolated the bands from 500 irreducible k-points. The sums over the Fermi surface are at 300 K, without spin–orbit coupling. The plasma frequency is Drude's, unscreened. All electrons are taken to have one mean free path λ, which isn't calculated. Correlations that make electrons heavier are left out.", "These are the figures of the magnetic order that is given, and can change much with that order."], "caution": "The crystal's structure or ground state is in some doubt; see the notes after the results.", "structure": {"cell": {"a": 5.096, "c": 5.008}, "sites": [["Ca", "2e", 0, 0.5, 0.5], ["La", "1a", 0, 0, 0], ["Mg", "1c", 0.5, 0.5, 0], ["N", "1b", 0, 0, 0.5]], "relaxed_in": "r²SCAN+rVV10", "starting_structure": "a calculated one from the Alexandria database"}, "values": {"plasma_frequency_eV": 2.2, "rms_fermi_velocity_1e5_m_per_s": 3.39, "resistivity_times_mean_free_path_1e-16_ohm_m2": 37.2, "lowest_plasma_frequency_eV": 2.03, "highest_plasma_frequency_eV": 2.29, "resistivity_times_mean_free_path_along_best_axis_1e-16_ohm_m2": 35.5, "resistivity_times_mean_free_path_along_worst_axis_1e-16_ohm_m2": 41.1}, "ground_state": {"method": "r²SCAN+rVV10", "program": "dft", "energy_above_hull_meV_per_atom": 71, "magnetic_order": "antiferromagnetic"}, "notes_on_the_results": {"notes": ["The plasma frequency is 2.29 eV in the ab plane and 2.03 along c, with a root mean square of 2.20. On their own k-mesh, these sums have 0.42 states per eV and atom at the Fermi level.", "The resistivity times λ is 35.5 × 10⁻¹⁶ Ω m² in the ab plane and 41.1 along c, with a harmonic mean of 37.2.", "The remaining notes are on the crystal's structure and ground state.", "Only some starts reach its moments, and DFT often gives such a metal moments that the real one lacks, so this one's may not be real."]}, "run_times": {"this_property": ["r²SCAN+rVV10 single point with band energies, 7 runs (10 atoms, 384 k-points, spin-polarised): from 13 s (bands at 40 k-points) to 40 s (bands at 320 k-points) on 16 vCPUs (AMD EPYC), summing to 3.3 min.", "BoltzTraP2, band interpolation and Boltzmann transport, 4 runs (10 atoms, 12 bands): from 4 s (40 irreducible k-points) to 7 s (500 irreducible k-points) on 4 vCPUs (AMD EPYC), summing to 20 s.", "Together these used 55 vCPU-minutes."]}}